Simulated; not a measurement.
{"formula": "C20H15OPS2", "space_group": "P-1", "property": "band gap", "method": {"name": "HSE06, without phonons or spin–orbit coupling, but for the values that name the coupling", "program": "dft", "known_error": ""}, "notes": ["Coordinates of k are in the reciprocal axes of the conventional cell."], "structure": {"cell": {"a": 6.161, "b": 8.372, "c": 16.942, "alpha": 79.86, "beta": 83.43, "gamma": 71.66}, "sites": [["C", "2i", -0.0074, 0.3566, 0.1097], ["C", "2i", 0.0519, 0.2417, 0.9907], ["C", "2i", 0.0864, 0.186, 0.5769], ["C", "2i", 0.1285, 0.2902, 0.5074], ["C", "2i", 0.1606, 0.1626, 0.9217], ["C", "2i", 0.153, 0.2747, 0.052], ["C", "2i", 0.2297, 0.6141, 0.9072], ["C", "2i", 0.2432, 0.0295, 0.7968], ["C", "2i", 0.26, 0.6266, 0.6904], ["C", "2i", 0.2669, 0.0817, 0.6227], ["C", "2i", 0.2859, 0.4941, 0.2697], ["C", "2i", 0.3514, 0.2919, 0.4837], ["C", "2i", 0.3658, 0.7378, 0.7104], ["C", "2i", 0.3803, 0.4555, 0.691], ["C", "2i", 0.389, 0.1235, 0.8943], ["C", "2i", 0.4355, 0.049, 0.8235], ["C", "2i", 0.3929, 0.6054, 0.2883], ["C", "2i", 0.4052, 0.3224, 0.2704], ["C", "2i", 0.4917, 0.0809, 0.5982], ["C", "2i", 0.4681, 0.8137, 0.4714], ["H", "2i", -0.0126, 0.3709, 0.4721], ["H", "2i", 0.0385, 0.3935, 0.1619], ["H", "2i", 0.0861, 0.8158, 0.4031], ["H", "2i", 0.082, 0.6755, 0.6756], ["H", "2i", 0.1089, 0.5428, 0.2538], ["H", "2i", 0.2974, 0.3691, 0.6759], ["H", "2i", 0.3369, 0.2384, 0.0554], ["H", "2i", 0.2997, 0.7395, 0.2864], ["H", "2i", 0.3851, 0.5528, 0.874], ["H", "2i", 0.2943, 0.8159, 0.492], ["H", "2i", 0.3201, 0.2372, 0.2552], ["H", "2i", 0.3851, 0.3742, 0.43], ["H", "2i", 0.3649, 0.9997, 0.3674], ["H", "2i", 0.3955, 0.9871, 0.2071], ["H", "2i", 0.5172, 0.1494, 0.9244], ["P", "2i", 0.1861, 0.9539, 0.7117], ["O", "2i", 0.0622, 0.0332, 0.2854], ["S", "2i", -0.0056, 0.8964, 0.1401], ["S", "2i", 0.2432, 0.6861, 0.9943]], "relaxed_in": "r²SCAN+rVV10", "starting_structure": "a measured one from the Crystallography Open Database"}, "values": {"band_gap_eV": 2.93, "gap_type": "direct", "valence_top_at": "zone-boundary point k = (0, 0, 0.5)", "conduction_bottom_at": "zone-boundary point k = (0, 0, 0.5)", "least_direct_gap_eV": 2.93, "band_gap_with_spin_orbit_eV": 2.93}, "ground_state": {"method": "r²SCAN+rVV10", "program": "dft", "energy_above_hull_meV_per_atom": 188, "band_gap_eV": 2.32, "magnetic_order": "none"}, "notes_on_the_results": {"notes": ["The valence bands are as high at Γ, to within 0.01 eV.", "Spin–orbit coupling doesn't change the gap in r²SCAN on this structure, and so is taken not to change HSE06's.", "The remaining notes are on the crystal's structure and ground state.", "Its volume ends 6% smaller than in the measured structure from which it began. The calculation leaves out thermal and zero-point expansion."]}, "run_times": {"this_property": ["HSE06 single point with band energies (78 atoms, 12 k-points, bands at 6 k-points): 50 s on 32 vCPUs (Intel Xeon).", "r²SCAN single point, 2 runs (78 atoms): 15 s (16 k-points) and 26 s (48 k-points) on 16 vCPUs (Intel Xeon).", "r²SCAN single point with band energies, 2 runs (78 atoms, 16 k-points): 40 s (bands at 21 k-points) and 74 s (bands at 58 k-points) on 16 vCPUs (Intel Xeon).", "r²SCAN+SOC single point with band energies (78 atoms, 16 k-points, with a search for the band edges over many further k-points): 34 s on 16 vCPUs (Intel Xeon).", "Together these used 77 vCPU-minutes.", "Of these, the runs added for a study of the band edges with spin–orbit coupling (methods run: r²SCAN, r²SCAN+SOC) used 50 vCPU-minutes.", "A calculation may also rest on runs that weren't added for it."]}}